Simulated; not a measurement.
{"formula": "Rb4Cu3Cl10", "space_group": "I4/mmm", "property": "band gap", "method": {"name": "HSE06, without phonons or spin–orbit coupling", "program": "dft", "known_error": "In our tests HSE06 left no gap in two magnets that are measured to have one of about 1 eV or more."}, "notes": ["The calculation keeps the crystal's symmetry, so it could miss a gap that needs orbitals or charges to order, or atoms to pair.", "The remaining notes are on the crystal's structure and ground state.", "Without a U, r²SCAN+rVV10 can turn an insulating oxide or halide with moments into a metal.", "r²SCAN+rVV10 can give a metal moments that are too large, or that the real one lacks, and can choose the wrong order."], "caution": "Some of these results are doubtful; see the notes after them.", "values": {"band_gap_eV": 0.0, "sizes_of_the_largest_moments_within_atomic_spheres_μB": {"Cu": 0.7}}, "structure": {"cell": {"a": 4.837, "c": 34.873}, "sites": [["Rb", "4e", 0, 0, 0.2997], ["Rb", "4e", 0, 0, 0.4323], ["Cu", "2a", 0, 0, 0], ["Cu", "4e", 0, 0, 0.1378], ["Cl", "4c", 0, 0.5, 0], ["Cl", "4e", 0, 0, 0.0688], ["Cl", "4e", 0, 0, 0.2062], ["Cl", "8g", 0, 0.5, 0.1359]], "relaxed_in": "r²SCAN+rVV10", "starting_structure": "a calculated one from the Alexandria database"}, "ground_state": {"method": "r²SCAN+rVV10", "program": "dft", "energy_above_hull_meV_per_atom": 15, "band_gap_eV": 0.0, "magnetic_order": "ferrimagnetic", "kind_of_order_is_decided_in_this_method": false}, "notes_on_the_results": {"notes": ["Neither spin has a gap at the Fermi level in HSE06.", "HSE06's run for the gap ends with other moments than the ground state's: the net moment per formula unit goes from 0.92 to 1.33 μB.", "The remaining notes are on the crystal's structure and ground state.", "The magnetic order is undecided, since the lowest states are too close to rank with confidence."]}, "run_times": {"this_property": ["HSE06 single point with band energies (17 atoms, 49 k-points, bands at 5 k-points, spin-polarised): 5.8 min on 16 vCPUs (Intel Xeon).", "HSE06 single point with band energies (17 atoms, 49 k-points, bands at 5 k-points, spin-polarised): 2.4 min on 32 vCPUs (Intel Xeon).", "PBEsol+U single point, 6 runs (17 atoms, 9 k-points, spin-polarised): 8 to 27 s each on 4 vCPUs, summing to 89 s.", "PBEsol+U search for the lowest filling of the orbitals (17 atoms, 9 k-points, spin-polarised, light settings): 98 s on 4 vCPUs (Intel Xeon Platinum 8488C).", "Together these used 3.0 vCPU-hours."]}}